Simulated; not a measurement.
{"formula": "MgB4", "space_group": "Pnma", "property": "point defect", "of": {"defect": "Si on B's site", "site": ["B", "4c", 0.0521, 0.25, 0.6478]}, "method": {"name": "r²SCAN supercell at one k-point, searched from several starting structures in PBEsol, corrected for its size, and set against HSE06's band edges", "program": "VASP 6.6.1, with our DFT code for the band edges and the permittivity, and pydefect 0.10.1 for the correction", "known_error": "Twenty donors' levels were 0.15 eV from measured ones on average, but the seven deeper than 0.1 eV were 0.4 off and the worst 1.4; formation energies were 0.5 eV off for Schottky and Frenkel pairs, nearly all in halides, and a like calculation of neutral oxygen vacancies was 0.8 eV off."}, "notes": ["Only the nearest neighbours are listed, so longer bonds may be left out."], "caution": "Some of these results are doubtful; see the notes after them.", "values": {"host_band_gap_eV": 0.67, "stable_charges": [1, 0], "further_charges_may_be_stable": true, "transition_levels": [{"charges": "+1/0", "above_valence_band_eV": null, "below_conduction_band_eV": null}], "formation_energy_with_fermi_level_at_valence_band_top_eV": {"+1": 1.92, "0": null}, "formation_energy_with_fermi_level_in_mid_gap_eV": 2.25, "growth_for_these_energies": {"favours_the_defect": "most", "chemical_potentials_from_elements_at_0_K_eV": {"Si": 0.0, "B": -0.14}, "in_equilibrium_with": ["elemental Si", "solid Mg₂Si from the Materials Project"]}}, "structure": {"cell": {"a": 5.483, "b": 4.38, "c": 7.398}, "sites": [["Mg", "4c", 0.043, 0.25, 0.1386], ["B", "4c", 0.0521, 0.25, 0.6478], ["B", "4c", 0.2214, 0.25, 0.8477], ["B", "8d", 0.1328, 0.0581, 0.4372]], "relaxed_in": "r²SCAN", "starting_structure": "a measured one from the Crystallography Open Database"}, "ground_state": {"method": "r²SCAN", "program": "our DFT code", "energy_above_hull_meV_per_atom": 0, "magnetic_order": "none"}, "notes_on_the_results": {"notes": ["Charges from +1 to −1 were calculated, in a supercell of 120 atoms whose images lie 10.2 Å apart. There, at one k-point, VASP relaxed ten defect structures with PBEsol, and then, with r²SCAN, the best at each charge that the defect held. A relaxation stops, often at its first step in the second functional, once it is predicted to gain under 4 meV more in the first or 8 meV in the second, and that gain is counted. One that runs out of steps may have up to 50 meV left. The size correction (after Kumagai and Oba) uses a static permittivity of 11 to 37 by axis. Of three sites it is on the one that is lowest at a charge of +1, by 0.21 and 0.89 eV in PBEsol. Its other charges were started only there, and on another site its levels may differ.", "Aligned by the mean electrostatic potential, HSE06's valence-band top lies 0.21 eV below r²SCAN's, and its conduction-band bottom 0.01 eV above r²SCAN's, whose gap is 0.45 eV with the supercell's settings. Unless it is said below, a deep level stays put while those edges move, so its depth changes by that edge's shift.", "The level (+1/0) isn't settled: at a charge of 0, its electron might trap itself in so polar a crystal, and no distortion that would trap it was calculated. It isn't known whether the defect can turn negative.", "At a charge of +1, it has 6 B at 1.87 to 1.99 Å, where B had 6 B at 1.75 to 1.82 Å.", "These further numbers aren't settled. With a calculated band mass of 0.52 free-electron masses, a hydrogen-like model would bind the electron at a charge of 0 by roughly 0.019 eV.", "These numbers aren't settled, and are only for information. With the Fermi level at the valence-band top, the formation energy came out at 2.57 eV or less at a charge of 0. A bound isn't a run's energy, but that of the next charge with a weakly bound carrier added.", "The remaining notes are on the crystal's structure and ground state.", "In r²SCAN, a gap as narrow as this crystal's is often half the real one, or less."]}, "run_times": {"this_property": ["Our DFT code, r²SCAN single point (20 atoms, 48 k-points): 4 s on 4 vCPUs (AMD EPYC).", "Our DFT code, HSE06 single point with band energies (20 atoms, 108 k-points, bands at 3 k-points): 43 s on 16 vCPUs (AMD EPYC).", "Our DFT code, r²SCAN single point with band energies (20 atoms, 96 k-points, bands at 4 k-points): 9 s on 4 vCPUs (Intel Xeon).", "Our DFT code, r²SCAN DFPT Γ-point phonons, permittivity and Born charges with their ground state (20 atoms, 120 k-points, 1,568-point k-mesh for the field's response in a reduced basis): 3.5 min on 16 vCPUs (AMD EPYC).", "pydefect, finite-size charge corrections, 9 runs: 2 s each on 4 vCPUs (AMD EPYC), summing to 18 s.", "Its runs, timed or not, include those on the perfect crystal, and any on an element, but not those behind its hull of competing phases."]}}